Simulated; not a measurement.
{"formula": "Ag6PdF8", "space_group": "P-31m", "property": "altermagnetism and spin splitting", "method": {"name": "r²SCAN", "program": "dft", "known_error": "Its classing of a given order agreed with a second analysis for all 137 antiferromagnets in our tests, so it is as sure as the calculated order and structure."}, "notes": ["The remaining notes are on the crystal's structure and ground state.", "r²SCAN can choose the wrong magnetic order, or give one to a crystal that really has none."], "caution": "The crystal's structure or ground state is in some doubt; see the notes after the results.", "structure": {"cell": {"a": 7.155, "c": 4.918}, "sites": [["Ag", "6k", 0.3949, 0, 0.2622], ["Pd", "1a", 0, 0, 0], ["F", "2d", "1/3", "2/3", 0.5], ["F", "6k", 0.2629, 0, 0.7752]], "relaxed_in": "r²SCAN", "starting_structure": "a calculated one from the Alexandria database"}, "values": {"is_altermagnet": false, "largest_spin_moment_within_a_sphere_μB": 1.36}, "ground_state": {"method": "r²SCAN", "program": "dft", "energy_above_hull_meV_per_atom": 52, "magnetic_order": "antiferromagnetic"}, "notes_on_the_results": {"notes": ["In the calculated order, spins are opposed in all of the Pd–Pd pairs at 4.92 Å. The real crystal's pattern can be another.", "It isn't an altermagnet, since a translation takes one spin's atoms to the other's, which makes the two spins' bands the same at every k-point. None of the orders that were searched is one.", "The remaining notes are on the crystal's structure and ground state.", "The crystal's relaxation began in space group P-3 with 15 atoms in the primitive cell, and ended within 0.03 Å of the higher symmetry of space group P-31m.", "Without a U, the gap in r²SCAN of a compound with moments on an open d shell can be several times too narrow."]}}